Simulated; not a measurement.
{"property": "hyperfine couplings of a paramagnetic defect, as ESR and ENDOR would see them", "host": "bixbyite In₂O₃", "formula": "In2O3", "defect": "Rh on a site of In", "symbol": "Rh_In", "charge": 2, "spin_S": "1", "lies_on": "site 1 of In's 2 kinds (6 O at a mean 2.18 Å in the crystal)", "method": "Every coupling is calculated by DFT, and not measured, in the plane-wave PAW program VASP 6.6.1 (a patched build), with the tensors as in Szász, Hornos, Marsman and Gali (Phys. Rev. B 88, 075202). Each is under its method's name: the screened hybrid HSE06; DD-PBE0, an unscreened hybrid with a share of 1/ε∞ = 0.232 of exact exchange (with ε∞ from r²SCAN in our DFT code); the meta-GGA r²SCAN; or the GGA PBEsol. With less exact exchange a trapped carrier tends to spread further. The cell has 160 sites, on r²SCAN's lattice from our DFT code, with the Γ point alone, a cutoff of 400 eV and the PAW files In_d, O and Rh_sv_GW. The starting structure and the spin came from an earlier search over sites, shapes and spins, in r²SCAN and HSE06 in our DFT code. HSE06 relaxed it at that spin, aiming at forces under 0.05 eV/Å. Each method was then made self-consistent at that one structure and spin, from HSE06's orbitals. The contact term includes VASP's perturbative term for the core's polarisation at O and Rh, which VASP finds with a GGA's potential in every method. It leaves out the frozen core's polarisation at In. No zero-field splitting is given, since this method can't give one for spins on heavier atoms or on separate anions. The calculation is scalar-relativistic, with no spin–orbit coupling, and so has no g shift and no orbital term. It has no vibrations either. Nuclear spins, moments and abundances are from EasySpin's table, after Stone (IAEA INDC(NDS)-0658 and 0650).", "lab_check": "For transition-metal guests' own nuclei, the method missed its check against 28 measured couplings: HSE06's median error in a coupling's size was 39%, with 8 within 30%. DD-PBE0's was 39%, r²SCAN's 51% and PBEsol's 48%. Even the 16 d³ and d⁵ ions of V to Fe, which have little orbital moment, were all too small in size in HSE06, by 30 to 57%. The 5 d⁷ and d⁸ ions of Co, Ni and Cu, whose orbital term is left out, were all too large, by 15 to 216%. For nuclei other than transition-metal guests' own, the method passed its check against 73 measured couplings of 45 centres: HSE06's median error in a coupling's size was 7%, with 65 within 30%. DD-PBE0's was 7%, r²SCAN's 10% and PBEsol's 19%. HSE06's median error in 16 measured quadrupole couplings' sizes was 8%, and 58 of 71 centres had the point group of their source's model. Signs weren't checked, and many of the measured values were read from abstracts or from others' tables. Another 8 measured centres have no finished calculation.", "known_error": "In tests in HSE06 on a few centres, the largest coupling of the atom with the most spin changed by up to 7% in a cell twice as large (5 centres, in SiC, AlN, Si₃N₄ and HfO₂), by up to 3% with a higher cutoff and finer grids (9 centres), and by under 1% when relaxed further (10). In the first two of those tests, weaker couplings changed by up to 11% and 6%. All of those were at the Γ point. For five more centres in smaller cells of InGaZnO₄, In₂O₃ and ZnO, three of them at a mean-value point, the higher cutoff and finer grids changed none by over 4%. In narrower gaps the spin reaches further, and the errors are larger: for Se⁺ in Si, in PBEsol, 512 sites on a mesh changed the nearest Si's coupling by about 20%, and a weaker one by over a factor of two. Each PAW file was tested on a few small radicals or free ions, against all-electron X2C in PySCF in the same functional, with the coupling's operator by our own code. Each isotope below has VASP's error in a for the worst test with s-like spin, and for the worst with pure p or d spin, whose a comes from polarisation alone, where there was such a test. Those errors are percentages of the all-electron HSE06 value, and a positive one lies on the side away from zero. With p or d spin, much of r²SCAN's and PBEsol's difference from HSE06 in a is this error in the core's treatment, so b and the atoms' spins compare the functionals more fairly. The field gradients weren't tested in that way. Quadrupole couplings of B, Zn, Ga, Ge and In may be somewhat off. Searching 47 defects again, with three times the random moves, found a state that was over 0.1 eV lower at 5 of their 154 stable charges (3%), all in oxides.", "definitions": "Couplings are for H = S·A·I, with the state's whole spin S, and include the sign of the isotope's magnetic moment. The isotropic part a is the contact term. The axial part b is half of the dipolar principal value of largest size, so an axial tensor has a + 2b along its axis and a − b across it. At g = 2, 28.0 MHz splits a line by 1 mT. Vzz is the electric field gradient's principal value of largest size, and η is |Vxx − Vyy|/|Vzz|. In the methods other than HSE06, b and Vzz are from the principal values whose axes lie nearest to HSE06's. An atom's spin is the net spin, in electrons, of all the space that is nearer to it than to any other atom, so a vacancy's is shared among its neighbours. The parts by angular momentum are those within its PAW sphere, which misses much of a diffuse orbital and can take in some of a neighbour's. Places are in Å from the defect's middle. They and the axes are in the Cartesian frame of the primitive cell below. A small v is a vacancy.", "notes": ["Another state, with S = 0, was relaxed too, and in HSE06 lies 0.27 eV above this one.", "Spin lies in the d shell of Rh. Except in high-spin d⁵ and octahedral d³, the missing orbital term can change its couplings by up to a factor of three, or even their sign."], "structure_in_HSE06": {"in_words": "One Rh lies on a 6-fold site of In, with 6 O at 1.87 to 2.03 Å.", "atoms_as_element_x_y_z_spin": ["Rh 0.00 0.00 0.00 1.19", "O 1.21 -0.70 1.25 0.31", "O -1.21 0.70 -1.25 0.31", "O 1.31 1.27 -0.86 0.01", "O -1.31 -1.27 0.86 0.01", "O -0.88 1.31 1.28 -0.01", "O 0.87 -1.31 -1.28 -0.01"]}, "spin_on_all_atoms_by_element": {"HSE06": {"In": 0.02, "O": 0.79, "Rh": 1.19}, "DD-PBE0": {"In": 0.02, "O": 0.8, "Rh": 1.19}, "r²SCAN": {"In": 0.02, "O": 0.89, "Rh": 1.08}, "PBEsol": {"In": 0.04, "O": 0.99, "Rh": 0.97}}, "isotopes": {"¹⁰³Rh": {"I": "1/2", "γ/2π_MHz/T": -1.348, "natural_abundance_percent": 100.0, "tests_on_radicals": {"with pure d spin": {"all_electron_a_in_HSE06_MHz": 95.3, "VASP's_error_percent": {"HSE06": 2, "r²SCAN": 7, "PBEsol": 1}}}}, "¹⁷O": {"I": "5/2", "γ/2π_MHz/T": -5.774, "Q_barn": -0.0256, "natural_abundance_percent": 0.038, "tests_on_radicals": {"with s-like spin": {"all_electron_a_in_HSE06_MHz": -275, "VASP's_error_percent": {"HSE06": 3, "r²SCAN": 15, "PBEsol": 6}}, "with pure p spin": {"all_electron_a_in_HSE06_MHz": -58.8, "VASP's_error_percent": {"HSE06": 5, "r²SCAN": 69, "PBEsol": 19}}, "VASP's_error_in_b_in_HSE06_percent": 2}}, "¹¹⁵In": {"I": "9/2", "γ/2π_MHz/T": 9.386, "Q_barn": 0.77, "natural_abundance_percent": 95.71, "tests_on_radicals": {"with s-like spin": {"all_electron_a_in_HSE06_MHz": 3007, "VASP's_error_percent": {"HSE06": -3, "r²SCAN": 0, "PBEsol": 1}}, "with pure p spin": {"all_electron_a_in_HSE06_MHz": -489, "VASP's_error_percent": {"HSE06": -3, "r²SCAN": 2, "PBEsol": -2}}, "VASP's_error_in_b_in_HSE06_percent": 0}}}, "about_the_shells": "No symmetry was imposed on the runs. The approximate point group has those of the crystal's operations that keep the nearby atoms within 0.07 Å (0.2 Å in a flexible network, if its bonds match), and the main spins and their couplings within 15%, in HSE06 or on a mesh if one was run. Spins and tensors are averaged over it, since the supercell and its k-point often have less symmetry than the defect. Where they split like nuclei by more than that, the group found is too low. A shell is the nuclei of one element that lie about as far from the defect's middle and whose principal values match within about 5% of the largest, by symmetry or by chance. Its values are their mean, and its place, neighbours and axis are those of one of them. Only the defect's own atoms, those with the most spin and the most strongly coupled are given, and none that lies nearly as close to the defect's image in the next cell. The values are for one frozen structure, whose spin can be gathered on fewer atoms than ESR finds. A real centre that hops or tunnels between like distortions shows their average, and one on another of the host's sites may differ.", "approximate_point_group": "Ci", "shells": [{"nucleus": "¹⁰³Rh", "count": 1, "role": "the defect's own and the one with the most spin in HSE06", "place_Å": "0.00 0.00 0.00", "neighbours": "6 O at 1.87 to 2.03 Å", "spin_on_each_atom": {"HSE06": 1.193, "DD-PBE0": 1.185, "r²SCAN": 1.084, "PBEsol": 0.968}, "spin_in_its_sphere_in_HSE06": {"s": 0.005, "p": 0.002, "d": 1.183, "f": -0.001}, "isotropic_a_MHz": {"HSE06": 34.8, "DD-PBE0": 35.2, "r²SCAN": 31.6, "PBEsol": 19.8}, "core's_part_of_a_in_HSE06_MHz": 12.9, "axial_b_MHz": {"HSE06": -10.4, "DD-PBE0": -10.4, "r²SCAN": -8.89, "PBEsol": -8.7}, "principal_values_in_HSE06_MHz": [46.3, 44.1, 14.0], "axis_of_b_in_HSE06": "0.66 -0.31 0.68"}, {"nucleus": "¹⁷O", "count": 2, "place_Å": "1.21 -0.70 1.25", "from_the_nearest_atom_with_the_most_spin_Å": 1.87, "neighbours": "1 Rh at 1.87 Å and 3 In at 2.28 to 2.45 Å", "spin_on_each_atom": {"HSE06": 0.311, "DD-PBE0": 0.311, "r²SCAN": 0.3, "PBEsol": 0.295}, "spin_in_its_sphere_in_HSE06": {"s": 0.005, "p": 0.256}, "isotropic_a_MHz": {"HSE06": -12.4, "DD-PBE0": -11.6, "r²SCAN": -18.4, "PBEsol": -5.49}, "core's_part_of_a_in_HSE06_MHz": 21.7, "axial_b_MHz": {"HSE06": 13.2, "DD-PBE0": 13.2, "r²SCAN": 12.0, "PBEsol": 11.4}, "principal_values_in_HSE06_MHz": [-30.5, -20.8, 14.1], "axis_of_b_in_HSE06": "0.64 -0.42 0.65", "quadrupole_coupling_eQVzz/h_MHz": {"HSE06": -2.86, "DD-PBE0": -2.83, "r²SCAN": -2.81, "PBEsol": -2.52}, "η_in_HSE06": 0.35}, {"nucleus": "¹¹⁵In", "count": 2, "place_Å": "-2.92 -0.06 -2.55", "from_the_nearest_atom_with_the_most_spin_Å": 3.87, "neighbours": "6 O at 2.10 to 2.27 Å", "spin_on_each_atom": {"HSE06": 0.0, "DD-PBE0": 0.0, "r²SCAN": 0.001, "PBEsol": 0.002}, "spin_in_its_sphere_in_HSE06": {"s": -0.002, "p": -0.001, "d": 0.002}, "isotropic_a_MHz": {"HSE06": -21.6, "DD-PBE0": -20.6, "r²SCAN": -19.5, "PBEsol": -10.8}, "axial_b_MHz": {"HSE06": 1.11, "DD-PBE0": 1.15, "r²SCAN": 1.1, "PBEsol": 1.26}, "principal_values_in_HSE06_MHz": [-22.8, -22.7, -19.4], "axis_of_b_in_HSE06": "0.65 0.26 0.72", "quadrupole_coupling_eQVzz/h_MHz": {"HSE06": -159, "DD-PBE0": -158, "r²SCAN": -149, "PBEsol": -148}, "η_in_HSE06": 0.46}, {"nucleus": "¹¹⁵In", "count": 2, "place_Å": "-2.55 2.19 0.05", "from_the_nearest_atom_with_the_most_spin_Å": 3.37, "neighbours": "6 O at 2.10 to 2.39 Å", "spin_on_each_atom": {"HSE06": 0.005, "DD-PBE0": 0.005, "r²SCAN": 0.007, "PBEsol": 0.01}, "spin_in_its_sphere_in_HSE06": {"p": 0.002, "d": 0.004}, "isotropic_a_MHz": {"HSE06": -3.67, "DD-PBE0": -2.14, "r²SCAN": 4.7, "PBEsol": 24.3}, "axial_b_MHz": {"HSE06": 3.22, "DD-PBE0": 3.27, "r²SCAN": 3.2, "PBEsol": 3.48}, "principal_values_in_HSE06_MHz": [-7.68, -6.1, 2.77], "axis_of_b_in_HSE06": "0.76 -0.65 -0.03", "quadrupole_coupling_eQVzz/h_MHz": {"HSE06": -167, "DD-PBE0": -166, "r²SCAN": -155, "PBEsol": -153}, "η_in_HSE06": 0.4}, {"nucleus": "¹¹⁵In", "count": 2, "place_Å": "0.04 2.57 -2.20", "from_the_nearest_atom_with_the_most_spin_Å": 3.39, "neighbours": "6 O at 2.10 to 2.45 Å", "spin_on_each_atom": {"HSE06": 0.005, "DD-PBE0": 0.006, "r²SCAN": 0.007, "PBEsol": 0.01}, "spin_in_its_sphere_in_HSE06": {"p": 0.003, "d": 0.003}, "isotropic_a_MHz": {"HSE06": -1.88, "DD-PBE0": -0.75, "r²SCAN": 3.52, "PBEsol": 20.1}, "axial_b_MHz": {"HSE06": 3.26, "DD-PBE0": 3.31, "r²SCAN": 3.17, "PBEsol": 3.42}, "principal_values_in_HSE06_MHz": [-6.02, 4.64, -4.25], "axis_of_b_in_HSE06": "0.07 0.82 -0.57", "quadrupole_coupling_eQVzz/h_MHz": {"HSE06": 248, "DD-PBE0": 248, "r²SCAN": 232, "PBEsol": 231}, "η_in_HSE06": 0.57}, {"nucleus": "¹⁷O", "count": 2, "place_Å": "1.40 -3.61 0.97", "from_the_nearest_atom_with_the_most_spin_Å": 3.99, "neighbours": "4 In at 2.10 to 2.29 Å", "spin_on_each_atom": {"HSE06": 0.03, "DD-PBE0": 0.03, "r²SCAN": 0.039, "PBEsol": 0.047}, "spin_in_its_sphere_in_HSE06": {"s": 0.001, "p": 0.028}, "isotropic_a_MHz": {"HSE06": -2.69, "DD-PBE0": -2.68, "r²SCAN": -4.17, "PBEsol": -3.1}, "core's_part_of_a_in_HSE06_MHz": 2.26, "axial_b_MHz": {"HSE06": -1.55, "DD-PBE0": -1.56, "r²SCAN": -1.79, "PBEsol": -1.94}, "principal_values_in_HSE06_MHz": [-5.8, -2.26, -0.02], "axis_of_b_in_HSE06": "-0.09 0.99 -0.06", "quadrupole_coupling_eQVzz/h_MHz": {"HSE06": -1.61, "DD-PBE0": -1.6, "r²SCAN": -1.5, "PBEsol": -1.62}, "η_in_HSE06": 0.46}, {"nucleus": "¹¹⁵In", "count": 2, "place_Å": "2.18 0.01 -2.55", "from_the_nearest_atom_with_the_most_spin_Å": 3.35, "neighbours": "6 O at 2.12 to 2.28 Å", "spin_on_each_atom": {"HSE06": -0.001, "DD-PBE0": -0.001, "r²SCAN": -0.001, "PBEsol": -0.001}, "isotropic_a_MHz": {"HSE06": -4.73, "DD-PBE0": -4.89, "r²SCAN": -10.7, "PBEsol": -12.9}, "axial_b_MHz": {"HSE06": 0.35, "DD-PBE0": 0.34, "r²SCAN": 0.31, "PBEsol": 0.29}, "principal_values_in_HSE06_MHz": [-5.09, -5.07, -4.04], "axis_of_b_in_HSE06": "-0.70 -0.08 0.71", "quadrupole_coupling_eQVzz/h_MHz": {"HSE06": 156, "DD-PBE0": 156, "r²SCAN": 148, "PBEsol": 148}, "η_in_HSE06": 0.6}, {"nucleus": "¹⁷O", "count": 2, "place_Å": "1.31 1.27 -0.86", "from_the_nearest_atom_with_the_most_spin_Å": 2.02, "neighbours": "1 Rh at 2.02 Å and 3 In at 2.22 to 2.28 Å", "spin_on_each_atom": {"HSE06": 0.005, "DD-PBE0": 0.006, "r²SCAN": 0.015, "PBEsol": 0.021}, "isotropic_a_MHz": {"HSE06": -0.23, "DD-PBE0": -0.24, "r²SCAN": -1.24, "PBEsol": -0.49}, "core's_part_of_a_in_HSE06_MHz": 0.08, "axial_b_MHz": {"HSE06": -2.29, "DD-PBE0": -2.28, "r²SCAN": -2.53, "PBEsol": -2.38}, "principal_values_in_HSE06_MHz": [-4.81, 3.25, 0.88], "axis_of_b_in_HSE06": "0.71 -0.16 0.68", "quadrupole_coupling_eQVzz/h_MHz": {"HSE06": -5.51, "DD-PBE0": -5.47, "r²SCAN": -5.09, "PBEsol": -4.68}, "η_in_HSE06": 0.14}], "agreement_between_methods": {"about": "Each is against HSE06. The overlap is 1 − Σ|s − s′|/Σ(|s| + |s′|) over all atoms, and is 1 where their spins are the same. The counts and the mean are over the shells above that have a principal value of 5 MHz or more in HSE06, and the mean is of the changes' sizes, in the principal value whose axis lies nearest to that of HSE06's largest. DD-PBE0 has nearly HSE06's share of exact exchange in this host, so their agreement is little test.", "DD-PBE0": {"overlap_of_the_atoms'_spins": 1.0, "shells_with_the_same_sign_of_a": "7 of 7", "same_strongest_shell": true, "mean_change_in_the_largest_principal_value_percent": 7}, "r²SCAN": {"overlap_of_the_atoms'_spins": 0.93, "shells_with_the_same_sign_of_a": "5 of 7", "same_strongest_shell": true, "mean_change_in_the_largest_principal_value_percent": 54}, "PBEsol": {"overlap_of_the_atoms'_spins": 0.87, "shells_with_the_same_sign_of_a": "5 of 7", "same_strongest_shell": false, "mean_change_in_the_largest_principal_value_percent": 142}}, "host_crystal": {"space_group": "Ia-3", "primitive_cell_Å": ["5.0785 5.0785 5.0785", "5.0785 -5.0785 -5.0785", "-5.0785 5.0785 -5.0785"], "supercell_matrix": [[-1, 1, 0], [-1, -1, -2], [-1, -2, -1]], "nearest_image_Å": 14.4}, "run_times": ["a rough start in PBEsol or PBEsol+U, an HSE06 relaxation, and the couplings in HSE06 and then in the three other methods, in VASP (160 atoms): 6,914 s on 32 vCPUs (AMD EPYC).", "a rough start in PBEsol or PBEsol+U and an HSE06 relaxation of the other state, in VASP (160 atoms): 3,170 s on 32 vCPUs (Intel Xeon)."]}